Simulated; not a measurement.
{"formula": "Cs2CaCdP2", "space_group": "P-4m2", "property": "electric field gradients and quadrupole couplings", "method": {"name": "r²SCAN+rVV10", "program": "dft", "known_error": "In our tests on 74 crystals, 83 quadrupole couplings of various elements lay typically 10% from the measured ones, and within 25% four times in five, though small ones can be far off."}, "notes": ["The gradients are for atoms at rest. Vzz is the tensor's principal value of largest size. A coupling is the size of eQVzz/h, for the isotope's tabulated quadrupole moment Q (Stone, IAEA, INDC(NDS)-0833, 2021).", "The remaining notes are on the crystal's structure and ground state.", "The gap in r²SCAN+rVV10 is typically 20 to 30% too narrow, by our tests."], "caution": "Some of these results are doubtful; see the notes after them.", "structure": {"cell": {"a": 4.729, "c": 8.316}, "sites": [["Cs", "2g", 0, 0.5, 0.3638], ["Ca", "1a", 0, 0, 0], ["Cd", "1b", 0.5, 0.5, 0], ["P", "2g", 0, 0.5, 0.8195]], "relaxed_in": "r²SCAN+rVV10", "starting_structure": "a calculated one from the Open Quantum Materials Database"}, "values": {"sites": {"Cs": {"Vzz_1e21_V_per_m2": 1.45, "asymmetry": 0.52, "isotope": "133Cs", "quadrupole_coupling_size_MHz": 0.12, "highest_NQR_line_MHz": 0.025}, "Ca": {"Vzz_1e21_V_per_m2": 1.26, "asymmetry": 0.0, "Vzz_axis": "along c", "isotope": "43Ca", "quadrupole_coupling_size_MHz": 1.24, "highest_NQR_line_MHz": 0.267}, "Cd": {"Vzz_1e21_V_per_m2": 5.46, "asymmetry": 0.0}, "P": {"Vzz_1e21_V_per_m2": -7.17, "asymmetry": 0.8}}}, "ground_state": {"method": "r²SCAN+rVV10", "program": "dft", "energy_above_hull_meV_per_atom": 0, "magnetic_order": "none"}, "notes_on_the_results": {"notes": ["Where the asymmetry is near 1, Vzz's sign and axis say little."]}, "run_times": {"this_property": ["r²SCAN+rVV10 single point with electric field gradients (6 atoms, 192 k-points): 18 s on 4 vCPUs (Intel Xeon)."]}}